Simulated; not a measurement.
{"material": "amorphous Nb₂₁Bi₆Te₇₃ oxide", "family": "optical oxide films and glasses", "design": {"base": "Te", "second": "Bi", "second_percent": 6, "third": "Nb", "third_percent": 21, "fourth": null, "fourth_percent": 0}, "nominal_atomic_percent": {"Bi": 1.95, "Nb": 6.83, "O": 67.48, "Te": 23.74}, "method": "One cell of this glass, which learned potentials quenched from the melt and DFT then relaxed. One cell's values scatter about the glass's. Springs kept the hot anions from pairing. So fast a quench leaves more disorder than a real glass has, and the composition may really crystallise or unmix. VASP then calculated the cells in r²SCAN+rVV10 at one k-point, without spin. A cell counts as relaxed if no force is over 0.15 eV/Å. A learned potential proposes how the ions follow a strain or a field, and directions in which it slides are pinned. That can leave one cell's modulus a fifth too high. The moduli are Voigt's averages, an upper bound. Neighbours are counted within 1.32 times the cation's usual distance to its three nearest anions, and their means are over the cations. The mean bond length averages each kind of bond's median. The formation energy is from the elements' crystals and molecules, whose runs had their own cutoff and k-meshes, with no correction. The electrons' responses are plain r²SCAN's. The spectrum is of independent electrons on a finer mesh, with the empty bands raised by HSE06's shift. Tauc's line is fitted where α is 30,000 to 200,000 per cm, and no gap is given where it ends well below the cells' lowest transitions. The index is at 633 nm, from ε∞ in a finite field, with that spectrum's dispersion.", "check_against_measurements": {"summary": "Against measurements on dense films and bulk glasses of oxides and oxynitrides, this method's mean error, and its root-mean-square error in a change, were: density 1% low and 5% (45 cases); Young's modulus 18% low and 21% (29 cases); index 1% high and 3% (34 cases); dielectric constant κ 3% low and 37% (76 cases); Tauc gap 13% low and 23% (31 cases, and 1 with no value). Over amorphous materials of all sorts, they were 1% high and 2% for 50 bond lengths, and 1% high and 13% for 53 coordination numbers. No formation energy or thermal conductivity was compared.", "properties": {"density": {"bar": "met", "least_change_taken_as_resolved": "12%"}, "Young's modulus": {"bar": "missed, with an error in a change of 21% (23% among films), against a bar of 11% and 64% for predicting no change", "least_change_taken_as_resolved": "26%"}, "refractive index": {"bar": "missed, with an error in a change of 4.1% among films, against a bar of 3.5% and 19% for predicting no change", "least_change_taken_as_resolved": "7%"}, "dielectric constant κ": {"bar": "missed, with an error in a change of 37% (45% among films), against a bar of 15% and 90% for predicting no change", "least_change_taken_as_resolved": "57%"}, "Tauc gap": {"bar": "missed, with an error in a change of 23%, against a bar of 9% and 39% for predicting no change", "least_change_taken_as_resolved": "26%"}, "mean bond length": {"bar": "missed, with an error in a change of 2.7% among films, against a bar of 2% and 22% for predicting no change", "least_change_taken_as_resolved": "4%"}, "mean coordination number": {"bar": "missed, with an error in a change of 13% (15% among films), against a bar of 10% and 69% for predicting no change", "least_change_taken_as_resolved": "17%"}}}, "atoms_in_the_cell": {"Bi": 2, "Nb": 6, "O": 66, "Te": 24}, "density_g_per_cm3": 5.679, "youngs_modulus_gpa": 40.095, "mean_coordination": 4.438, "mean_bond_length_angstrom": 1.999, "formation_energy_ev_per_atom": -1.481, "static_dielectric_constant": 32.942, "refractive_index": 2.245, "tauc_gap_ev": 3.487, "bulk_modulus_gpa": 35.495, "shear_modulus_gpa": 15.283, "electronic_dielectric_constant": 4.731, "hse06_gap_between_levels_at_gamma_ev": 3.609, "failures": [], "structure_from_the_learned_potential": {"cubic_cell_side_angstrom": 11.363, "positions_angstrom": {"Bi": [[2.907, 6.425, 10.763], [10.159, 8.736, 6.147]], "Nb": [[1.356, 0.113, 10.992], [6.66, 6.845, 4.75], [3.152, 2.939, 1.171], [7.364, 1.893, 2.969], [5.503, 4.356, 3.158], [9.343, 5.586, 7.014]], "O": [[6.848, 1.091, 9.934], [0.255, 10.783, 5.362], [11.308, 1.616, 0.708], [1.832, 6.851, 4.273], [8.377, 7.776, 10.632], [5.64, 5.028, 4.947], [2.977, 5.922, 6.489], [10.932, 5.313, 8.233], [3.024, 10.636, 5.978], [10.293, 6.492, 5.631], [9.694, 3.743, 6.422], [9.865, 4.225, 3.641], [2.58, 4.354, 0.162], [10.898, 1.099, 7.319], [6.074, 6.486, 10.121], [3.877, 7.617, 8.429], [6.58, 8.654, 3.563], [0.745, 3.687, 4.911], [4.554, 7.269, 0.915], [1.001, 10.25, 1.122], [1.921, 3.025, 2.641], [1.25, 1.562, 9.562], [7.727, 5.861, 6.092], [9.457, 7.564, 7.903], [7.262, 3.809, 2.796], [4.666, 2.614, 10.861], [1.935, 6.877, 1.442], [10.235, 5.769, 1.451], [8.216, 5.596, 8.71], [4.239, 0.804, 8.654], [6.323, 10.337, 8.155], [2.453, 10.449, 9.988], [3.642, 5.175, 2.864], [6.235, 0.368, 2.947], [2.137, 9.627, 3.607], [4.033, 10.301, 2.03], [8.52, 10.682, 6.43], [5.038, 10.041, 10.664], [10.965, 11.025, 10.215], [2.678, 0.95, 3.711], [8.592, 10.079, 9.369], [8.634, 6.793, 3.521], [0.891, 8.058, 6.797], [1.887, 1.769, 6.233], [5.689, 2.537, 4.439], [6.438, 1.167, 6.754], [6.776, 9.804, 1.12], [5.292, 7.564, 5.646], [8.266, 2.19, 4.733], [6.071, 6.269, 2.935], [9.392, 10.166, 0.883], [8.511, 10.294, 3.727], [9.707, 2.194, 9.626], [4.336, 3.052, 6.73], [5.795, 3.25, 8.717], [0.067, 4.464, 10.671], [7.842, 8.343, 5.706], [10.871, 8.793, 3.293], [0.952, 7.073, 9.983], [2.651, 1.246, 0.545], [3.606, 4.936, 8.957], [9.324, 3.371, 0.671], [9.138, 1.365, 2.404], [7.031, 1.912, 0.984], [4.657, 2.794, 2.256], [5.697, 4.759, 0.905]], "Te": [[6.564, 2.887, 10.639], [6.293, 6.532, 0.746], [4.509, 6.044, 7.687], [2.404, 2.851, 4.58], [3.93, 2.769, 8.715], [11.241, 2.481, 8.601], [3.236, 7.038, 2.756], [3.67, 10.738, 4.093], [7.698, 0.32, 8.219], [1.324, 0.016, 6.778], [7.172, 10.063, 5.195], [0.413, 10.39, 2.988], [10.174, 2.731, 4.867], [4.387, 10.299, 8.926], [6.24, 2.992, 6.227], [7.514, 7.389, 9.005], [2.463, 7.717, 5.885], [5.397, 11.147, 1.048], [9.444, 1.396, 0.396], [10.721, 6.137, 9.91], [11.043, 4.023, 1.152], [10.383, 6.181, 3.487], [9.91, 9.437, 10.545], [8.095, 9.013, 2.295]]}}, "structure_relaxed_by_dft": {"cubic_cell_side_angstrom": 11.42, "positions_angstrom": {"Bi": [[2.974, 6.396, 10.788], [10.18, 8.787, 6.184]], "Nb": [[1.366, 0.118, 11.062], [6.674, 6.867, 4.777], [3.188, 2.943, 1.155], [7.43, 1.903, 2.96], [5.523, 4.37, 3.187], [9.342, 5.614, 7.072]], "O": [[6.906, 1.119, 9.998], [0.231, 10.811, 5.419], [11.387, 1.566, 0.718], [1.857, 6.859, 4.254], [8.385, 7.852, 10.684], [5.664, 5.049, 4.983], [2.949, 5.991, 6.533], [10.941, 5.327, 8.299], [3.004, 10.728, 5.965], [10.297, 6.515, 5.673], [9.741, 3.774, 6.472], [9.892, 4.264, 3.718], [2.597, 4.327, 0.11], [10.971, 1.141, 7.369], [6.13, 6.499, 10.211], [3.943, 7.628, 8.492], [6.636, 8.684, 3.583], [0.75, 3.702, 4.862], [4.593, 7.299, 0.913], [1.014, 10.312, 1.151], [1.93, 3.024, 2.613], [1.254, 1.554, 9.623], [7.733, 5.883, 6.15], [9.494, 7.602, 7.947], [7.272, 3.829, 2.788], [4.712, 2.617, 10.931], [1.957, 6.864, 1.411], [10.239, 5.794, 1.508], [8.247, 5.654, 8.778], [4.245, 0.803, 8.701], [6.344, 10.435, 8.237], [2.518, 10.528, 10.066], [3.654, 5.206, 2.86], [6.3, 0.38, 2.969], [2.134, 9.686, 3.613], [4.065, 10.38, 2.038], [8.534, 10.715, 6.479], [5.083, 10.132, 10.75], [11.053, 11.039, 10.271], [2.682, 0.943, 3.695], [8.659, 10.18, 9.419], [8.655, 6.817, 3.564], [0.876, 8.079, 6.736], [1.86, 1.768, 6.178], [5.745, 2.552, 4.458], [6.494, 1.165, 6.754], [6.81, 9.853, 1.174], [5.293, 7.601, 5.654], [8.334, 2.232, 4.73], [6.079, 6.294, 2.962], [9.44, 10.236, 0.873], [8.55, 10.322, 3.797], [9.804, 2.191, 9.686], [4.4, 3.042, 6.774], [5.837, 3.247, 8.788], [0.04, 4.568, 10.763], [7.85, 8.381, 5.745], [10.93, 8.848, 3.277], [1.052, 7.045, 9.921], [2.675, 1.253, 0.535], [3.646, 4.933, 8.937], [9.408, 3.368, 0.678], [9.186, 1.34, 2.381], [7.045, 1.932, 0.998], [4.659, 2.818, 2.297], [5.693, 4.799, 0.919]], "Te": [[6.599, 2.894, 10.712], [6.324, 6.556, 0.777], [4.513, 6.08, 7.678], [2.395, 2.851, 4.541], [3.987, 2.781, 8.748], [11.329, 2.493, 8.661], [3.245, 7.056, 2.726], [3.661, 10.801, 4.103], [7.723, 0.322, 8.283], [1.318, 0.037, 6.787], [7.196, 10.101, 5.25], [0.413, 10.44, 2.997], [10.219, 2.766, 4.926], [4.393, 10.375, 9.025], [6.291, 2.98, 6.242], [7.524, 7.422, 9.087], [2.455, 7.749, 5.851], [5.443, 11.206, 1.077], [9.541, 1.401, 0.398], [10.823, 6.225, 9.931], [11.079, 4.113, 1.166], [10.393, 6.199, 3.569], [9.944, 9.507, 10.606], [8.126, 9.075, 2.344]]}}, "run_times": ["melt and quench on the learned potential PET-MAD-S 1.6 (with VASP's single points, to correct its pressure), 6 runs (98 to 102 atoms): 4,016 to 4,858 s each on 4 vCPUs (Intel Xeon).", "r²SCAN+rVV10 relaxation in VASP, 6 runs (98 to 102 atoms): 538 to 2,658 s each on 16 vCPUs (AMD EPYC).", "r²SCAN response to a field in VASP, 4 runs (98 to 102 atoms): 2,213 to 3,936 s each on 16 vCPUs (AMD EPYC).", "r²SCAN+rVV10 force constants in VASP, 4 runs (98 to 102 atoms): 483 to 902 s each on 16 vCPUs (AMD EPYC).", "r²SCAN+rVV10 elastic constants in VASP, 6 runs (98 to 102 atoms): 678 to 3,002 s each on 16 vCPUs (AMD EPYC).", "HSE06 levels in VASP, 4 runs (98 to 102 atoms): 234 to 333 s each on 16 vCPUs (AMD EPYC).", "r²SCAN optical spectrum in VASP, 4 runs (98 to 102 atoms): 842 to 1,500 s each on 16 vCPUs (AMD EPYC).", "r²SCAN response to a field in VASP (again, by damped steps, as the Born charges had missed their sum rule) (102 atoms): 6,031 s on 16 vCPUs (AMD EPYC)."]}